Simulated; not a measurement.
{"material": "amorphous Hf₀.₅Mg₀.₅O₀.₉₁N₀.₃₉ on InGaAs₂", "family": "amorphous insulators on silicon, germanium and other cubic channels", "design": {"channel": "InGaAs2", "host": "Hf", "guest": "Mg", "share": 0.5, "nitrogen": 0.3}, "what": "one cell of amorphous Hf₀.₅Mg₀.₅O₀.₉₁N₀.₃₉", "formula": "Hf25Mg25N20O45", "method": "Quenched from the melt with the learned potential PET-MAD, which also gave the vibrations, and relaxed with its cell in r²SCAN (our DFT code). The gap with vibrations is from one snapshot, so its difference from the gap at rest is noisy. A gap is at Γ. It passes over one filled level for every 20 anions, and up to as many empty ones that are spread over fewer than ten atoms. The optical permittivity is from r²SCAN in VASP.", "check_against_measurements": {"summary": "This method failed its check, against internal photoemission from one group on 12 channels and photoemission from seven groups on silicon. Between channels, a change in the insulator's conduction edge over the channel's valence edge was 0.68 eV off (root mean square), where 0.5 was allowed and predicting no change gives 0.70. A change of insulator was 0.69 eV off for electrons, against 0.64, and 0.87 for holes, against 0.92. Without silica, both were about twice as far off as predicting no change. Against internal photoemission, the conduction edges of insulators other than silica lay 0.5 eV too low on silicon, on average, and 0.5 eV too high on germanium. Barriers for holes were 0.7 eV too high on average, and Al₂O₃'s and HfO₂'s on silicon 0.9 to 2.3 eV too high. Nine of the alloy channels weren't compared, SiGe among them. The channel's gap, which the barrier for electrons subtracts, is unchecked, as are the density, the permittivity and the bonds.", "properties": {}}, "caveats": ["By our own rule, a cell is partly crystallised if its cations' strongest Bragg peak is over half a perfect crystal's. Glassy ones have 0.15 to 0.4 of it, and some lie between.", "The hybrid's gaps of these glasses can miss those of real films by about 2 eV either way. Silica's is 9.9 eV against a measured 8.9 (Afanas'ev and Stesmans, 2000)."], "quench_ps": 14.4, "partly_crystallised": false, "density_g_cm3": 7.273, "optical_permittivity_zz": 4.39, "gap_ev": {"r2scan": 3.406, "hse06": 4.188, "dielectric_dependent_pbe0": 4.74, "dielectric_dependent_pbe0_with_vibrations": 4.52}, "cations": {"Hf": {"anions_around": 5.96, "median_bond_angstrom": 2.144}, "Mg": {"anions_around": 4.92, "median_bond_angstrom": 2.064}}, "largest_force_left_ev_angstrom": 0.037, "structure_from_learned_potential": {"lattice_angstrom": [[11.13, 0.0, 0.0], [0.0, 11.13, 0.0], [0.0, 0.0, 11.13]], "sites_fractional": [["N", 0.2476, 0.9476, 0.5414], ["O", 0.8414, 0.2437, 0.917], ["Mg", 0.6632, 0.9208, 0.3749], ["N", 0.5295, 0.5239, 0.6279], ["Hf", 0.0261, 0.8446, 0.9135], ["Hf", 0.1049, 0.7423, 0.6633], ["Hf", 0.7518, 0.9695, 0.1157], ["Hf", 0.1444, 0.5303, 0.4513], ["N", 0.2498, 0.1961, 0.5976], ["Mg", 0.0107, 0.9627, 0.1942], ["O", 0.067, 0.2345, 0.1036], ["Hf", 0.3609, 0.8206, 0.4924], ["Mg", 0.3638, 0.5269, 0.7073], ["O", 0.6585, 0.0623, 0.259], ["Hf", 0.6583, 0.2131, 0.8644], ["Mg", 0.4459, 0.0406, 0.9412], ["Hf", 0.403, 0.2085, 0.7322], ["O", 0.6032, 0.6455, 0.8287], ["O", 0.2952, 0.7843, 0.2142], ["Hf", 0.4356, 0.3866, 0.0034], ["O", 0.7227, 0.8726, 0.7036], ["Hf", 0.066, 0.197, 0.438], ["O", 0.9347, 0.4215, 0.1128], ["Hf", 0.118, 0.4058, 0.1598], ["O", 0.2155, 0.701, 0.493], ["O", 0.7674, 0.1242, 0.7355], ["Hf", 0.6266, 0.4344, 0.2907], ["Mg", 0.7278, 0.9647, 0.8555], ["O", 0.5653, 0.0455, 0.8011], ["O", 0.6851, 0.7619, 0.4594], ["N", 0.9666, 0.8406, 0.5608], ["O", 0.3598, 0.1645, 0.2996], ["O", 0.1588, 0.7501, 0.0212], ["Hf", 0.5365, 0.7366, 0.971], ["O", 0.9611, 0.656, 0.1164], ["O", 0.826, 0.5299, 0.8914], ["N", 0.282, 0.3116, 0.0895], ["O", 0.8849, 0.0859, 0.1395], ["O", 0.6949, 0.3249, 0.434], ["Hf", 0.8484, 0.6925, 0.5138], ["Mg", 0.2464, 0.6211, 0.9317], ["Mg", 0.2649, 0.8882, 0.0432], ["Mg", 0.4308, 0.9137, 0.2203], ["Mg", 0.8832, 0.5424, 0.2315], ["N", 0.7745, 0.622, 0.66], ["O", 0.9154, 0.8805, 0.0611], ["O", 0.8109, 0.5411, 0.3947], ["N", 0.1483, 0.8879, 0.7784], ["Mg", 0.0952, 0.9086, 0.4339], ["O", 0.0486, 0.8168, 0.2931], ["Mg", 0.1797, 0.3575, 0.651], ["Hf", 0.8645, 0.3895, 0.4845], ["Mg", 0.7701, 0.7229, 0.8212], ["O", 0.044, 0.5403, 0.2965], ["N", 0.5178, 0.587, 0.3293], ["O", 0.73, 0.0192, 0.5084], ["O", 0.4682, 0.2197, 0.9183], ["O", 0.1412, 0.4914, 0.9956], ["Mg", 0.3349, 0.8471, 0.7675], ["Hf", 0.9294, 0.5296, 0.7278], ["O", 0.3621, 0.0249, 0.1029], ["Mg", 0.6495, 0.6992, 0.2861], ["O", 0.9117, 0.9658, 0.8284], ["Hf", 0.8705, 0.9795, 0.637], ["O", 0.1703, 0.3073, 0.3148], ["O", 0.0569, 0.3716, 0.5159], ["N", 0.488, 0.1331, 0.5724], ["O", 0.4656, 0.9289, 0.3896], ["Mg", 0.8965, 0.2551, 0.1857], ["O", 0.5254, 0.775, 0.1557], ["N", 0.7012, 0.8283, 0.9742], ["N", 0.9077, 0.2444, 0.3729], ["Mg", 0.8092, 0.7344, 0.095], ["Hf", 0.1586, 0.06, 0.7065], ["O", 0.7312, 0.3173, 0.1829], ["O", 0.7196, 0.5715, 0.1673], ["Hf", 0.2156, 0.1321, 0.1703], ["O", 0.3238, 0.0622, 0.7997], ["N", 0.1248, 0.0613, 0.3224], ["O", 0.625, 0.392, 0.9245], ["Mg", 0.5651, 0.3072, 0.5463], ["Hf", 0.402, 0.6304, 0.1951], ["Hf", 0.9218, 0.239, 0.7515], ["Mg", 0.4369, 0.5189, 0.4753], ["Hf", 0.5821, 0.9841, 0.6331], ["Hf", 0.3536, 0.3473, 0.272], ["Hf", 0.1211, 0.6924, 0.1999], ["N", 0.8225, 0.3761, 0.6668], ["N", 0.4691, 0.8351, 0.635], ["N", 0.5079, 0.3637, 0.1659], ["Mg", 0.9885, 0.1181, 0.989], ["Hf", 0.3425, 0.0982, 0.4705], ["O", 0.5742, 0.3008, 0.7219], ["N", 0.9969, 0.1172, 0.6098], ["Mg", 0.7485, 0.1575, 0.3867], ["N", 0.01, 0.592, 0.5707], ["N", 0.2597, 0.5279, 0.2575], ["O", 0.0471, 0.3903, 0.7753], ["O", 0.4717, 0.3624, 0.4078], ["N", 0.4168, 0.5797, 0.0129], ["Hf", 0.6568, 0.4825, 0.7495], ["Mg", 0.1645, 0.3278, 0.9088], ["O", 0.6518, 0.091, 0.011], ["O", 0.3099, 0.3678, 0.7937], ["O", 0.7517, 0.8363, 0.2393], ["Mg", 0.9784, 0.5533, 0.9786], ["O", 0.0845, 0.1708, 0.8411], ["O", 0.2806, 0.4722, 0.555], ["Mg", 0.6017, 0.703, 0.6224], ["Mg", 0.6031, 0.1968, 0.1541], ["Mg", 0.7628, 0.429, 0.0345], ["O", 0.4071, 0.8538, 0.9286], ["O", 0.2648, 0.6652, 0.758], ["O", 0.1254, 0.0035, 0.0563], ["N", 0.9926, 0.691, 0.8176]]}, "structure_after_r2scan": {"lattice_angstrom": [[11.244, 0.072, 0.1], [0.072, 11.268, -0.12], [0.1, -0.12, 10.941]], "sites_fractional": [["N", 0.2438, 0.9444, 0.536], ["O", 0.8434, 0.2524, 0.9194], ["Mg", 0.6531, 0.9274, 0.3668], ["N", 0.5256, 0.5151, 0.6262], ["Hf", 0.0212, 0.8472, 0.9178], ["Hf", 0.1039, 0.7411, 0.6653], ["Hf", 0.752, 0.9728, 0.1145], ["Hf", 0.1499, 0.528, 0.4568], ["N", 0.256, 0.1895, 0.6045], ["Mg", 0.006, 0.9711, 0.1898], ["O", 0.0696, 0.2432, 0.0923], ["Hf", 0.3514, 0.8152, 0.4729], ["Mg", 0.3623, 0.5174, 0.7145], ["O", 0.6622, 0.0718, 0.2585], ["Hf", 0.6618, 0.2192, 0.8605], ["Mg", 0.4585, 0.041, 0.9443], ["Hf", 0.4065, 0.1985, 0.7364], ["O", 0.599, 0.6372, 0.8387], ["O", 0.2933, 0.7651, 0.27], ["Hf", 0.4347, 0.3878, 0.0018], ["O", 0.725, 0.8779, 0.7029], ["Hf", 0.0652, 0.1966, 0.4343], ["O", 0.9417, 0.4271, 0.1198], ["Hf", 0.1243, 0.4081, 0.1647], ["O", 0.2186, 0.6923, 0.5079], ["O", 0.7752, 0.1279, 0.7378], ["Hf", 0.628, 0.4347, 0.2935], ["Mg", 0.7221, 0.9705, 0.8566], ["O", 0.5626, 0.046, 0.7918], ["O", 0.6922, 0.7656, 0.4549], ["N", 0.9694, 0.8407, 0.5675], ["O", 0.3555, 0.1539, 0.2965], ["O", 0.1692, 0.7709, 0.0325], ["Hf", 0.5299, 0.7356, 0.9771], ["O", 0.9612, 0.6654, 0.1166], ["O", 0.8302, 0.5373, 0.9002], ["N", 0.2858, 0.3121, 0.0873], ["O", 0.8827, 0.0922, 0.1359], ["O", 0.6999, 0.329, 0.4362], ["Hf", 0.8512, 0.6953, 0.5179], ["Mg", 0.2477, 0.6305, 0.9412], ["Mg", 0.2516, 0.929, 0.9674], ["Mg", 0.4016, 0.9013, 0.2105], ["Mg", 0.8902, 0.5522, 0.2333], ["N", 0.7704, 0.622, 0.6602], ["O", 0.909, 0.8803, 0.0652], ["O", 0.8225, 0.5435, 0.3982], ["N", 0.1594, 0.8857, 0.7897], ["Mg", 0.0869, 0.9191, 0.4368], ["O", 0.0351, 0.8286, 0.2939], ["Mg", 0.1813, 0.3508, 0.6562], ["Hf", 0.8666, 0.3924, 0.4859], ["Mg", 0.7503, 0.7299, 0.8148], ["O", 0.0585, 0.5538, 0.2929], ["N", 0.5245, 0.5885, 0.3432], ["O", 0.7314, 0.0179, 0.5053], ["O", 0.4783, 0.2186, 0.9243], ["O", 0.1482, 0.5019, 0.0082], ["Mg", 0.3458, 0.8168, 0.7553], ["Hf", 0.9286, 0.5331, 0.735], ["O", 0.3472, 0.0175, 0.0921], ["Mg", 0.6463, 0.7021, 0.2838], ["O", 0.9118, 0.9666, 0.8308], ["Hf", 0.8699, 0.9826, 0.637], ["O", 0.1698, 0.2936, 0.3063], ["O", 0.0586, 0.3712, 0.5151], ["N", 0.4904, 0.1224, 0.5694], ["O", 0.4581, 0.9313, 0.3786], ["Mg", 0.8988, 0.2614, 0.1815], ["O", 0.5112, 0.7684, 0.162], ["N", 0.692, 0.8315, 0.9738], ["N", 0.9095, 0.2458, 0.3722], ["Mg", 0.8038, 0.7332, 0.0894], ["Hf", 0.1619, 0.0562, 0.7055], ["O", 0.7344, 0.3231, 0.1788], ["O", 0.7239, 0.5754, 0.1703], ["Hf", 0.2079, 0.1323, 0.1665], ["O", 0.3176, 0.0679, 0.8191], ["N", 0.118, 0.0596, 0.3152], ["O", 0.6294, 0.3948, 0.9222], ["Mg", 0.5653, 0.2983, 0.5438], ["Hf", 0.4005, 0.6188, 0.2123], ["Hf", 0.925, 0.2429, 0.7513], ["Mg", 0.4254, 0.5056, 0.4734], ["Hf", 0.5808, 0.9699, 0.626], ["Hf", 0.3584, 0.3332, 0.2703], ["Hf", 0.1152, 0.7094, 0.2009], ["N", 0.8256, 0.378, 0.67], ["N", 0.4697, 0.8225, 0.6138], ["N", 0.5102, 0.3684, 0.1657], ["Mg", 0.9845, 0.1249, 0.983], ["Hf", 0.3465, 0.09, 0.4682], ["O", 0.5742, 0.2959, 0.7197], ["N", 0.001, 0.1128, 0.6067], ["Mg", 0.7534, 0.158, 0.3884], ["N", 0.0087, 0.5949, 0.575], ["N", 0.279, 0.5053, 0.2929], ["O", 0.0472, 0.3954, 0.782], ["O", 0.4784, 0.3536, 0.4047], ["N", 0.4103, 0.5788, 0.0217], ["Hf", 0.653, 0.4839, 0.7465], ["Mg", 0.1669, 0.3243, 0.9153], ["O", 0.6567, 0.0907, 0.0035], ["O", 0.3151, 0.3607, 0.8009], ["O", 0.7392, 0.8403, 0.2328], ["Mg", 0.9843, 0.5533, 0.983], ["O", 0.0835, 0.175, 0.8354], ["O", 0.2769, 0.4644, 0.5645], ["Mg", 0.5932, 0.6824, 0.5846], ["Mg", 0.6122, 0.2025, 0.1501], ["Mg", 0.7673, 0.4323, 0.0331], ["O", 0.4135, 0.8527, 0.916], ["O", 0.2682, 0.6583, 0.7644], ["O", 0.112, 0.0126, 0.0447], ["N", 0.9995, 0.6905, 0.8238]]}, "run_times": ["r²SCAN and HSE06 on the channel's crystal in our DFT code (8 atoms): 279 s on 16 vCPUs (AMD EPYC).", "melt, quench and vibrations of the glass with PET-MAD, 6 runs (115 atoms): 2,309 to 3,335 s each on 4 vCPUs (AMD EPYC).", "r²SCAN relaxation of the glass in our DFT code, 6 runs (115 atoms): 183 to 632 s each on 16 vCPUs (AMD EPYC, Intel Xeon).", "levels of the glass in our DFT code, once with HSE06 and twice with dielectric-dependent PBE0, 6 runs (115 atoms): 439 to 1,338 s each on 16 vCPUs (AMD EPYC, Intel Xeon).", "melt and quench of the insulator on the channel with PET-MAD, 10 runs (255 atoms): 641 to 2,987 s each on 16 vCPUs (AMD EPYC, Intel Xeon).", "r²SCAN relaxation of the stack in our DFT code, 10 runs (255 atoms): 473 to 899 s each on 16 vCPUs (AMD EPYC, Intel Xeon)."]}